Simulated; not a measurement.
{"formula": "ThC2", "space_group": "C2/c", "property": "plasma frequency and Fermi velocity", "method": {"name": "r²SCAN", "program": "The DFT code and BoltzTraP2 26.3.1", "known_error": "In our tests on 28 metals, its plasma frequencies missed the measured ones by 13% in the median and were mostly too high, most of all in the magnets Fe and FeSn, at 1.7 and 2.6 times the measured."}, "notes": ["BoltzTraP2 interpolated the bands from 1657 irreducible k-points. The sums over the Fermi surface are at 300 K, without spin–orbit coupling. The plasma frequency is Drude's, unscreened. All electrons are taken to have one mean free path λ, which isn't calculated. Correlations that make electrons heavier are left out."], "caution": "The crystal's structure or ground state is in some doubt; see the notes after the results.", "values": {"plasma_frequency_eV": 5.71, "rms_fermi_velocity_1e5_m_per_s": 7.7, "resistivity_times_mean_free_path_1e-16_ohm_m2": 11.9, "lowest_plasma_frequency_eV": 3.71, "highest_plasma_frequency_eV": 6.73, "resistivity_times_mean_free_path_along_best_axis_1e-16_ohm_m2": 8.68, "resistivity_times_mean_free_path_along_worst_axis_1e-16_ohm_m2": 27.5}, "structure": {"cell": {"a": 6.732, "b": 4.255, "c": 6.749, "beta": 103.49}, "sites": [["Th", "4e", 0, 0.2109, 0.25], ["C", "8f", 0.1992, 0.3673, 0.947]], "relaxed_in": "r²SCAN", "starting_structure": "a calculated one from the Materials Project"}, "ground_state": {"method": "r²SCAN", "program": "dft", "energy_above_hull_meV_per_atom": 0, "magnetic_order": "none"}, "notes_on_the_results": {"notes": ["The plasma frequency is 6.73 eV at 10° from the normal to the bc plane, 6.23 along b and 3.71 at 10° from c, with a root mean square of 5.71.", "The resistivity times λ is 8.68 × 10⁻¹⁶ Ω m² at 8° from the normal to the bc plane, 9.98 along b and 27.5 at 8° from c, with a harmonic mean of 11.9.", "The remaining notes are on the crystal's structure and ground state.", "Learned potentials relaxed some other structures of this formula and put them higher, and DFT didn't calculate them, so one may still be lower."]}, "run_times": {"this_property": ["r²SCAN single point with band energies (6 atoms, 500 k-points, bands at 209 k-points): 14 s on 4 vCPUs (AMD EPYC).", "r²SCAN single point with band energies, 4 runs (6 atoms, 500 k-points): from 9 s (bands at 320 k-points) to 16 s (bands at 1,657 k-points) on 16 vCPUs (AMD EPYC), summing to 45 s.", "BoltzTraP2, band interpolation and Boltzmann transport, 3 runs (6 atoms): from 10 s (3 bands, 209 irreducible k-points) to 18 s (4 bands, 1,657 irreducible k-points) on 4 vCPUs (Intel Xeon), summing to 40 s.", "Together these used 16 vCPU-minutes."]}}